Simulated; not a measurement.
{"formula": "Hf10MnSb5", "space_group": "I422", "property": "magnetic ground state among collinear orders", "method": {"name": "r²SCAN", "program": "dft", "known_error": "On metals of V to Ni other than oxides and halides in our tests, it told rightly whether a magnet has a net moment or is an antiferromagnet in 82 of 96, made strong magnets' net moments 14% too large on average, and gave moments to 13 of 22 that have no magnetic order. Its competing phases and elements may have used any of our builds. Put on one zero, their energies agreed within 0.13 meV per atom in nine of ten, but about one magnetic run in fifty ended in another state."}, "notes": ["The moments are spins alone, and a site's is that within a sphere whose radius is about 0.4 of its atom's shortest bond.", "A label such as Hf2 counts that element's sites, in the structure's order.", "The values with spin–orbit coupling rest on a further run, with no atom moved and the spins started along c. All the others leave it out.", "Plain r²SCAN's moments in the antiferromagnetic metals that we tested were about right where the measured ones are large, but 1 to 2 μB too high where those are about 2 μB or less. Plain r²SCAN also gives moments, small or large, to many metals that have no magnetic order."], "caution": "Some of these results are doubtful; see the notes after them.", "structure": {"cell": {"a": 11.001, "c": 5.557}, "sites": [["Hf", "4c", 0, 0.5, 0], ["Hf", "16k", 0.076, 0.218, 0.2412], ["Mn", "2a", 0, 0, 0], ["Sb", "2b", 0, 0, 0.5], ["Sb", "8j", 0.1641, 0.6641, 0.25]], "relaxed_in": "r²SCAN", "starting_structure": "a calculated one from the Materials Project"}, "values": {"magnetic_order": "antiferromagnetic", "kind_of_order_is_decided_in_this_method": true, "net_moment_μB_per_formula_unit": 0.0, "site_moments_μB": {"Hf2": [0.09, -0.09], "Mn": [3.35, -3.35]}, "with_spin_orbit": {"sizes_of_spin_moments_μB": {"Mn": 3.36}}, "without_it_on_the_same_k_points": {"sizes_of_spin_moments_μB": {"Mn": 3.35}}, "list_of_orders": [{"order": "the ground state's order (spins opposed in none of the Mn–Mn pairs at 5.55 Å and all at 8.26 Å)", "energy_meV_per_magnetic_atom": -40}, {"order": "spins opposed in none of the Mn–Mn pairs at 5.55 Å and half at 8.26 Å", "energy_meV_per_magnetic_atom": -15.7}, {"order": "parallel spins", "energy_meV_per_magnetic_atom": 0}, {"order": "spins opposed in all of the Mn–Mn pairs at 5.55 Å and half at 8.26 Å", "energy_meV_per_magnetic_atom": 28}]}, "ground_state": {"method": "r²SCAN", "program": "dft", "energy_above_hull_meV_per_atom": 0}, "notes_on_the_results": {"notes": ["By their coarse meshes of k-points, the list's energies can be several meV off.", "Spins are parallel out to 5.56 Å, and opposed in all of the Mn–Mn pairs at 8.26 Å and in none at 11.00 Å. The spins form alternating (100) layers, 5.5 Å apart.", "This is the lowest state found from four collinear starts. The list's distances and energies, per Mn, are from rougher runs with fewer k-points, on the structure relaxed from parallel spins. With the two compared states relaxed and with the full k-points, this state lies 40 meV per Mn below parallel spins."]}}